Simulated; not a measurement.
{"formula": "Li2PbPdCl8", "space_group": "P-1", "property": "effective masses", "method": {"name": "r²SCAN+rVV10 without spin–orbit coupling or phonons, as the bare bands' conductivity masses, averaged over each edge's carriers at 300 K", "program": "The DFT code and BoltzTraP2 26.3.1"}, "notes": ["A carrier's mass is the harmonic mean over directions.", "The distance to the next band is the least at one k-point, among the states within 0.1 eV of the edge.", "Spin–orbit coupling on its heavy atoms can change the masses markedly.", "Coordinates of k are in the reciprocal axes of the conventional cell."], "caution": "Some of these results are doubtful; see the notes after them.", "values": {"electron_mass_mₑ": 1.1, "electron_masses_by_direction_mₑ": {"at 7° from c": 0.48, "at 26° from a": 2.0, "at 22° from [1−10]": 4.9}, "electron_density_of_states_mass_mₑ": 1.4, "effective_density_of_conduction_states_at_300_K_per_cm3": 4.3e+19, "conduction_bottom_at": "zone-boundary point k = (0, 0.5, 0)", "distance_to_the_next_conduction_band_eV": 0.63, "hole_mass_mₑ": 3.2, "hole_masses_by_direction_mₑ": {"at 4° from [1−10]": 1.8, "at 13° from [11−1]": 4.7, "at 12° from [101]": 6.3}, "hole_density_of_states_mass_mₑ": 5.1, "effective_density_of_valence_states_at_300_K_per_cm3": 2.9e+20, "valence_top_at": "near k = (0.15, −0.17, 0.26)", "distance_to_the_next_valence_band_eV": 0.21}, "structure": {"cell": {"a": 6.164, "b": 6.264, "c": 7.896, "alpha": 68.24, "beta": 83.4, "gamma": 81.19}, "sites": [["Li", "2i", 0.478, 0.5062, 0.795], ["Pb", "1a", 0, 0, 0], ["Pd", "1g", 0, 0.5, 0.5], ["Cl", "2i", 0.0705, 0.498, 0.7858], ["Cl", "2i", 0.1599, 0.8431, 0.3639], ["Cl", "2i", 0.3392, 0.2839, 0.4901], ["Cl", "2i", 0.4289, 0.7935, 0.9283]], "relaxed_in": "r²SCAN+rVV10", "starting_structure": "a calculated one from the Alexandria database"}, "ground_state": {"method": "r²SCAN+rVV10", "program": "dft", "energy_above_hull_meV_per_atom": 76, "magnetic_order": "none"}, "notes_on_the_results": {"notes": ["The gap of these bands, 0.75 eV, is well under HSE06's with spin–orbit coupling, 1.47, so their edges may be other states than the real ones, or have other shapes.", "The remaining notes are on the crystal's structure and ground state.", "In our tests on compounds of Rh, Ir, Pd, Pt or Au with oxygen or a halogen, so narrow a gap in r²SCAN+rVV10 was typically 45 to 65% narrower than HSE06's, which may itself be too wide."], "on_the_method": {"known_error": "We have no test on bands as narrow as its holes', whose masses depend strongly on the functional, and whose real carriers often hop as small polarons."}}, "run_times": {"this_property": ["r²SCAN+rVV10 single point with band energies, 6 runs (12 atoms, 90 k-points): from 10 s (bands at 114 k-points) to 31 s (bands at 320 k-points) on 16 vCPUs (Intel Xeon), summing to 2.0 min.", "BoltzTraP2, band interpolation and Boltzmann transport (12 atoms, 4 bands, 623 irreducible k-points): 11 s on 4 vCPUs (AMD EPYC).", "Together these used 32 vCPU-minutes."]}}